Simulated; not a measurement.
{"formula": "LiAlSi2O6", "space_group": "P2_1/c", "property": "band gap under pressure", "method": {"name": "r²SCAN, from cells of slightly less and more volume with the shape and atoms relaxed, at 0 K", "program": "dft", "known_error": "In our tests of r²SCAN on nine mostly stiff crystals without moments, the gap's dE/d ln V was on average 1.0 eV from the measured one and its dE/dP 7 meV per GPa, though a soft crystal's error per GPa can be many times that."}, "notes": ["The remaining notes are on the crystal's structure and ground state.", "The gap in r²SCAN is typically 20 to 30% too narrow, by our tests."], "caution": "Some of these results are doubtful; see the notes after them.", "values": {"gap_slope_with_pressure_meV_per_GPa": null, "gap_slope_with_log_volume_eV": null, "least_direct_gap_slope_with_log_volume_eV": null, "hydrostatic_bulk_modulus_GPa": null}, "structure": {"cell": {"a": 9.076, "b": 8.437, "c": 5.166, "beta": 102.69}, "sites": [["Li", "4e", 0.2485, 0.0136, 0.4824], ["Al", "4e", 0.2499, 0.6548, 0.4784], ["Si", "4e", 0.0484, 0.1577, 0.8086], ["Si", "4e", 0.453, 0.1574, 0.2249], ["O", "4e", 0.1079, 0.2195, 0.1113], ["O", "4e", 0.1219, 0.5108, 0.2761], ["O", "4e", 0.1375, 0.669, 0.7565], ["O", "4e", 0.3616, 0.67, 0.2023], ["O", "4e", 0.3826, 0.515, 0.6721], ["O", "4e", 0.3912, 0.2211, 0.48]], "relaxed_in": "r²SCAN", "starting_structure": "a calculated one from the Materials Project"}, "ground_state": {"method": "r²SCAN", "program": "dft", "energy_above_hull_meV_per_atom": 7, "band_gap_eV": 6.46, "magnetic_order": "none"}, "notes_on_the_results": {"notes": ["Under pressure the cell has a strain that costs next to nothing, so no slope is given.", "Its elastic constants didn't settle whether the structure is mechanically stable, and these results are for it with its symmetry kept."]}, "run_times": {"this_property": ["r²SCAN relaxation in a fixed cell, 5 runs (40 atoms, 112 k-points): from 12 s (2 steps) to 45 s (10 steps) on 16 vCPUs (AMD EPYC), summing to 2.3 min."]}}